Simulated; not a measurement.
{"formula": "Li4PbPtO6", "space_group": "C2", "property": "electric field gradients and quadrupole couplings", "method": {"name": "r²SCAN", "program": "dft", "known_error": "In our tests on 74 crystals, 83 quadrupole couplings of various elements lay typically 10% from the measured ones, and within 25% four times in five, though small ones can be far off."}, "notes": ["The gradients are for atoms at rest. Vzz is the tensor's principal value of largest size. A coupling is the size of eQVzz/h, for the isotope's tabulated quadrupole moment Q (Stone, IAEA, INDC(NDS)-0833, 2021). A site's number counts its element's sites in the structure's order.", "Spin–orbit coupling is left out, which can move the gradients at and beside Pb and Pt. In our tests it moved some heavy elements' by next to nothing, and Bi's in Bi₂Se₃ by over half.", "We haven't compared a gradient at Pb with measurement, so the known error doesn't cover it.", "The remaining notes are on the crystal's structure and ground state.", "In our tests on compounds of Rh, Ir, Pd, Pt or Au with oxygen or a halogen, the gap in r²SCAN was typically 30 to 50% narrower than HSE06's, which may itself be too wide."], "caution": "Some of these results are doubtful; see the notes after them.", "values": {"sites": {"Li1": {"Vzz_1e21_V_per_m2": -0.161, "asymmetry": 0.39, "Vzz_axis": "at 80° to its shortest bond (to O)", "isotope": "7Li", "quadrupole_coupling_size_MHz": 0.156, "highest_NQR_line_MHz": 0.08}, "Li2": {"Vzz_1e21_V_per_m2": -0.126, "asymmetry": 0.48, "Vzz_axis": "towards a neighbouring O", "isotope": "7Li", "quadrupole_coupling_size_MHz": 0.121, "highest_NQR_line_MHz": 0.063}, "Li3": {"Vzz_1e21_V_per_m2": 0.104, "asymmetry": 0.52, "Vzz_axis": "at 77° to its shortest bond (to O)", "isotope": "7Li", "quadrupole_coupling_size_MHz": 0.101, "highest_NQR_line_MHz": 0.053}, "Li4": {"Vzz_1e21_V_per_m2": 0.026, "asymmetry": 0.27, "Vzz_axis": "at 67° to its shortest bond (to O)", "isotope": "7Li", "quadrupole_coupling_size_MHz": 0.025, "highest_NQR_line_MHz": 0.013}, "Pb": {"Vzz_1e21_V_per_m2": 12.1, "asymmetry": 0.3}, "Pt": {"Vzz_1e21_V_per_m2": null}, "O1": {"Vzz_1e21_V_per_m2": -10.7, "asymmetry": 0.73, "isotope": "17O", "quadrupole_coupling_size_MHz": 6.64, "highest_NQR_line_MHz": 1.83}, "O2": {"Vzz_1e21_V_per_m2": -10.0, "asymmetry": 0.81, "isotope": "17O", "quadrupole_coupling_size_MHz": 6.21, "highest_NQR_line_MHz": 1.7}, "O3": {"Vzz_1e21_V_per_m2": -10.1, "asymmetry": 0.74, "isotope": "17O", "quadrupole_coupling_size_MHz": 6.25, "highest_NQR_line_MHz": 1.72}}}, "structure": {"cell": {"a": 5.323, "b": 9.426, "c": 5.14, "beta": 108.24}, "sites": [["Li", "2a", 0, 0, 0], ["Li", "2a", 0, 0.289, 0], ["Li", "2a", 0, 0.6154, 0], ["Li", "2b", 0, 0.4694, 0.5], ["Pb", "2b", 0, 0.8047, 0.5], ["Pt", "2b", 0, 0.1353, 0.5], ["O", "4c", 0.2256, 0.288, 0.7362], ["O", "4c", 0.2398, 0.1371, 0.2631], ["O", "4c", 0.2269, 0.9815, 0.7393]], "relaxed_in": "r²SCAN", "starting_structure": "a calculated one from the Open Quantum Materials Database"}, "ground_state": {"method": "r²SCAN", "program": "dft", "energy_above_hull_meV_per_atom": 0, "magnetic_order": "none"}, "notes_on_the_results": {"notes": ["In 10²¹ V/m², Vzz comes out as −0.62 (asymmetry 0.48) at Pt. That isn't given as a value, since it's what is left of large parts that cancel, on which our codes have disagreed.", "Where the asymmetry is near 1, Vzz's sign and axis say little."]}, "run_times": {"this_property": ["r²SCAN single point with electric field gradients (12 atoms, 288 k-points): 22 s on 4 vCPUs (Intel Xeon)."]}}